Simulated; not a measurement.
{"reaction": "GaEt3 + HF → GaEt2F + C2H6", "what": "Exchange of Et in triethylgallium (TEGa) with HF, in the gas", "ligands": {"Et": "ethyl"}, "about": "Each species is calculated as one uncharged molecule in vacuum, in its lowest form found, whatever its form in a real solid, liquid or vapour. Molecules are chosen to fill series, and some have never been made.", "series": ["Exchange of Et in MEt3 with HF, in the gas", "Exchange of X in GaX3 with HF, in the gas", "Exchange of Et in GaEt3 with a co-reactant, in the gas"], "method": {"program": "The DFT code, in Gaussian basis sets, with all electrons and scalar relativity (X2C).", "structures": "Shapes, conformers and spins were searched with the learned potential OrbMol-v2. The lowest few of each spin were then relaxed in PBE0-D3(BJ), which also gave the harmonic vibrations. That used x2c-TZVPPall on C and H, and the energies' basis on other atoms.", "energies": "Single points on those structures, each with a search for lower electronic states, in x2c-TZVPPall (quadruple zeta from K on) with added diffuse functions, and with no counterpoise correction. Open shells are unrestricted, and so is a singlet where that lowers it. Each species has the spin that is lowest in ωB97M-V, which is the main method. ωB97M(2) is a double hybrid.", "CCSD(T)": "On restricted Hartree–Fock orbitals, in x2c-TZVPPall, plus MP2's change on going to x2c-QZVPPall with added diffuse functions. Hf to Hg instead have cc-pwCVTZ-PP and cc-pwCVQZ-PP, with core potentials. The valence is correlated, with any shells just under it, and the rest is frozen. It isn't extrapolated to a complete basis.", "thermal_terms": "An ideal gas at 1 bar, of rigid rotors with PBE0-D3(BJ)'s unscaled harmonic vibrations. The entropy of modes under about 100 cm⁻¹ is damped by Grimme's formula. Only one conformer counts, so entropies and free energies of floppy molecules are rough. All the methods share these terms, and the spin–orbit shift.", "charges_and_bond_orders": "Intrinsic charges and spin populations come from the DFT code's own form of intrinsic atomic orbitals, and bond orders are Wiberg–Mayer indices in similar orbitals.", "spin_orbit_coupling": "Only degenerate radicals' first-order lowering is counted, from their PBE0 orbitals, or for a free atom from the DFT code's built-in PBE atom."}, "check_against_measurements": "On 30 measured exchange enthalpies (nearly all the mean, per ligand, of replacing all of a centre's halides, methyls or hydrides with HF or water), ωB97M-V is off by a mean of 5 kJ/mol (11%), and passes the marks that were set beforehand. Its changes between like molecules are 19% off, and 58 of the 58 clear ones have the right sign. The other methods' mean errors are PBE0-D3(BJ) 15% on 32, r²SCAN-D4 10% on 32, ωB97M(2) 9.7%, CCSD(T) 7.6%. Cases that the two ωB97M functionals were probably fitted to don't count for those.", "check_of_the_search": "Of 139 random reactions that were searched again, with 2.5 times the effort and other random starts, 0 of 263 species and 2 of 32 saddles came out over 4 kJ/mol lower. The largest fall in a barrier was 41 kJ/mol (13%). The reaction enthalpies moved by a mean of 0.1 kJ/mol (0.04%). That leaves out 1 whose repeat hadn't ended.", "products_less_reactants": {"enthalpy_at_298_K_kJ_per_mol": {"ωB97M-V": -128.1, "PBE0-D3(BJ)": -123.8, "r²SCAN-D4": -136.7, "ωB97M(2)": -129.8, "CCSD(T)": -122.7}, "agreement": "The 5 values agree on its sign. They span 14 kJ/mol, or 11% of ωB97M-V's.", "its_parts_kJ_per_mol": {"ωB97M-V electronic energy": -133.7, "spin–orbit shift": 0.0, "PBE0-D3(BJ) zero-point energy": 9.2, "heating to 298 K": -3.6}, "PBE0-D3(BJ)_entropy_at_298_K_J_per_mol_K": 19, "ωB97M-V_Gibbs_energy_at_1_bar_kJ_per_mol": {"298 K": -134, "500 K": -138, "700 K": -142}, "D3(BJ)_dispersion's_part_of_PBE0's_value_kJ_per_mol": 8.2}, "barrier": {"path": "One step, in the reactant's spin, in which one molecule of the co-reactant binds to the centre, and passes a hydrogen to the leaving ligand's donor atom. No other mechanism was searched, and one may be faster. Any complex of the two reactants isn't calculated here. Where a Lewis acid meets a base such as NH3 or H2O, the barrier from their complex can be higher by 100 kJ/mol or more.", "search": "It's the lowest found in 32 tries with the learned potential OrbMol-v2, refined in PBE0-D3(BJ). Only the potential's own saddle, which lies close by, was followed downhill to both sides.", "check_against_measurements": "This kind of step is unchecked, as the check had no such case. A check on 9 measured activation energies (of β-hydride elimination from alkyls of B, Al and Ga, and of the decay of SiH4, Si2H6 and GeH4) missed its marks, as only 5 gave a saddle in PBE0. With ωB97M-V added for such saddles, 9 of the same cases give one, and ωB97M-V is off by a mean of 10 kJ/mol (6.3%), and most on Si2H6, whose saddle lies under its products. Its changes between like molecules are 83% off, and too few are clear for a verdict.", "from_the_separate_reactants_to_the_saddle_without_tunnelling": {"enthalpy_at_298_K_kJ_per_mol": {"ωB97M-V": 9.6, "PBE0-D3(BJ)": 4.4, "r²SCAN-D4": -9.0, "ωB97M(2)": 13.7, "CCSD(T)": 18.3}, "agreement": "The 5 values disagree on its sign. They span 27 kJ/mol, or 285% of ωB97M-V's.", "its_parts_kJ_per_mol": {"ωB97M-V electronic energy": 14.0, "spin–orbit shift": 0.0, "PBE0-D3(BJ) zero-point energy": 1.5, "heating to 298 K": -5.8}, "PBE0-D3(BJ)_entropy_at_298_K_J_per_mol_K": -142, "ωB97M-V_Gibbs_energy_at_1_bar_kJ_per_mol": {"298 K": 52, "500 K": 80, "700 K": 109}, "D3(BJ)_dispersion's_part_of_PBE0's_value_kJ_per_mol": -7.9}, "saddle_in_PBE0-D3(BJ)": {"imaginary_wavenumber_cm⁻¹": 828, "breaking": [{"bond": "F–H", "length_Å": 1.111, "order": 0.41}, {"bond": "Ga–C", "length_Å": 2.16, "order": 0.5}], "forming": [{"bond": "C–H", "length_Å": 1.477, "order": 0.32}, {"bond": "Ga–F", "length_Å": 2.121, "order": 0.26}], "moving_hydrogen's_intrinsic_charge_e": 0.38, "centre's_intrinsic_charge_e": 0.95, "atoms_Å": "Ga 0.000 0.000 0.000; C 2.649 -1.074 0.676; C 1.448 -1.296 -0.235; H 3.078 -0.080 0.533; H 2.376 -1.158 1.731; H 3.442 -1.804 0.489; H 1.032 -2.298 -0.091; H 1.749 -1.250 -1.286; C -1.332 1.516 2.443; C -0.090 0.736 2.028; H -1.537 1.429 3.513; H -2.220 1.166 1.912; H -1.224 2.578 2.216; H -0.196 -0.323 2.310; H 0.782 1.038 2.622; C -2.048 1.696 -1.244; C -1.712 0.243 -0.922; H -1.288 2.153 -1.880; H -3.007 1.779 -1.764; H -2.111 2.306 -0.341; H -1.688 -0.357 -1.835; H -2.492 -0.200 -0.295; F 0.976 1.883 -0.010; H 0.579 1.498 0.954"}}, "rates": {"method": "Transition-state theory for this one path, with no tunnelling or recrossing, for a free precursor molecule in 100 Pa of the co-reactant. It's capped where the step or its reverse would outrun the collisions of hard spheres 5 Å across. Where the two bind by over about 90 kJ/mol, most of the precursor can be held as their complex, and reacts more slowly than this. It's the forward rate alone, in the high-pressure limit, so a small molecule at a reactor's pressure can be far slower, and a surface far faster. The rates aren't checked against measurements, and an error of 10 kJ/mol changes one 8-fold at 300 °C. The methods share their entropies, whose error can be tenfold too, and isn't in the spread.", "200 °C": {"log10_of_the_rate_per_s": {"ωB97M-V": 1.5, "PBE0-D3(BJ)": 2.1, "r²SCAN-D4": 3.6, "ωB97M(2)": 1.1, "CCSD(T)": 0.6}, "spread_across_methods_in_powers_of_ten": 3.0, "in_ωB97M-V": {"set_by": "the saddle", "ΔH_kJ_per_mol": 8, "log10_of_the_prefactor_of_exp(−ΔH/RT)_per_s": 2.5}}, "300 °C": {"log10_of_the_rate_per_s": {"ωB97M-V": 1.8, "PBE0-D3(BJ)": 2.3, "r²SCAN-D4": 3.5, "ωB97M(2)": 1.4, "CCSD(T)": 1.0}, "spread_across_methods_in_powers_of_ten": 2.5, "in_ωB97M-V": {"set_by": "the saddle", "ΔH_kJ_per_mol": 8, "log10_of_the_prefactor_of_exp(−ΔH/RT)_per_s": 2.6}}, "400 °C": {"log10_of_the_rate_per_s": {"ωB97M-V": 2.0, "PBE0-D3(BJ)": 2.4, "r²SCAN-D4": 3.5, "ωB97M(2)": 1.7, "CCSD(T)": 1.3}, "spread_across_methods_in_powers_of_ten": 2.1, "in_ωB97M-V": {"set_by": "the saddle", "ΔH_kJ_per_mol": 8, "log10_of_the_prefactor_of_exp(−ΔH/RT)_per_s": 2.7}}}, "species": [{"species": "GaEt3", "name": "triethylgallium (TEGa)", "formula": "C6H15Ga", "spin": "singlet", "starts_relaxed": {"by the learned potential": 32, "by DFT, until clearly higher": 3}, "in_PBE0-D3(BJ)": {"bonds_to_the_centre": [{"ligand": "Et", "count": 3, "distances_Å": {"Ga–C": 1.974}, "bond_order": 0.86, "relaxed_force_constant_N_per_m": 217, "ligand's_intrinsic_charge_e": -0.29}], "angles_degrees": {"C–Ga–C": [120]}, "centre's_charge_e": {"intrinsic": 0.88, "Bader": 1.28}, "dipole_moment_D": 0.02, "highest_filled_level_eV": -6.82, "orbital_gap_eV": 6.27, "zero_point_energy_kJ_per_mol": 507.6, "entropy_at_298_K_J_per_mol_K": 442, "strongest_harmonic_infrared_bands_[cm⁻¹,km/mol]": [[552, 59], [561, 51], [3028, 222], [3091, 105], [3107, 108]], "atoms_Å": "Ga 0.000 0.000 0.000; C 2.707 -1.187 0.289; C 1.537 -1.037 -0.676; H 3.120 -0.216 0.574; H 2.404 -1.682 1.215; H 3.526 -1.773 -0.138; H 1.160 -2.021 -0.981; H 1.864 -0.566 -1.610; C -1.190 1.542 2.240; C 0.019 0.703 1.844; H -1.132 1.892 3.275; H -2.121 0.979 2.142; H -1.291 2.427 1.607; H 0.126 -0.157 2.516; H 0.945 1.273 1.975; C -1.428 -0.180 -2.598; C -1.562 0.319 -1.164; H -1.241 -1.256 -2.635; H -2.328 0.012 -3.190; H -0.595 0.302 -3.115; H -2.427 -0.145 -0.675; H -1.778 1.393 -1.146"}}, {"species": "HF", "name": "hydrogen fluoride", "formula": "HF", "smiles": "F", "spin": "singlet"}, {"species": "GaEt2F", "name": "diethylfluorogallium", "formula": "C4H10FGa", "spin": "singlet", "starts_relaxed": {"by the learned potential": 32, "by DFT, until clearly higher": 3}, "in_PBE0-D3(BJ)": {"bonds_to_the_centre": [{"ligand": "Et", "count": 2, "distances_Å": {"Ga–C": 1.954}, "bond_order": 0.87, "relaxed_force_constant_N_per_m": 231, "ligand's_intrinsic_charge_e": -0.26}, {"ligand": "F", "count": 1, "distances_Å": {"Ga–F": 1.775}, "bond_order": 0.67, "relaxed_force_constant_N_per_m": 345, "ligand's_intrinsic_charge_e": -0.59}], "angles_degrees": {"C–Ga–C": [136], "C–Ga–F": [112]}, "centre's_charge_e": {"intrinsic": 1.1, "Bader": 1.47}, "dipole_moment_D": 2.83, "highest_filled_level_eV": -7.37, "orbital_gap_eV": 6.75, "zero_point_energy_kJ_per_mol": 345.5, "entropy_at_298_K_J_per_mol_K": 406, "strongest_harmonic_infrared_bands_[cm⁻¹,km/mol]": [[632, 96], [3037, 36], [3044, 79], [3110, 47], [3130, 42]], "atoms_Å": "Ga 0.000 0.000 0.000; C -0.450 -2.628 1.216; C -0.542 -1.132 1.497; H -0.705 -3.216 2.101; H -1.128 -2.929 0.416; H 0.554 -2.914 0.900; H -1.554 -0.844 1.796; H 0.099 -0.856 2.342; C 0.736 2.342 -1.603; C -0.196 1.882 -0.489; H 0.547 3.383 -1.878; H 0.619 1.732 -2.500; H 1.784 2.267 -1.307; H -1.244 2.019 -0.779; H -0.066 2.484 0.415; F 0.897 -0.914 -1.228"}}, {"species": "C2H6", "name": "ethane", "formula": "C2H6", "smiles": "CC", "spin": "singlet"}], "run_times": ["search over shapes, conformers and spins, with the learned potential OrbMol-v2, 4 runs (2 to 22 atoms): 10 to 132 s each on 4 vCPUs (AMD EPYC, Intel Xeon).", "PBE0-D3(BJ) relaxations and vibrations, in the DFT code, 2 runs (16 to 22 atoms): 119 s each on 8 vCPUs (AMD EPYC).", "single points in four functionals, with PBE0's charges and bond orders, in the DFT code, 3 runs (16 to 24 atoms): 48 to 95 s each on 8 vCPUs (AMD EPYC).", "PBE0-D3(BJ) relaxations and vibrations, in the DFT code, 2 runs (2 to 8 atoms): 4 to 12 s each on 4 vCPUs (AMD EPYC).", "single points in four functionals, with PBE0's charges and bond orders, in the DFT code, 2 runs (2 to 8 atoms): 9 to 19 s each on 4 vCPUs (AMD EPYC).", "CCSD(T) in a triple-zeta basis, and MP2 in a quadruple-zeta one, in the DFT code, 2 runs (22 to 24 atoms): 157 to 393 s each on 32 vCPUs (AMD EPYC).", "CCSD(T) in a triple-zeta basis, and MP2 in a quadruple-zeta one, in the DFT code, 2 runs (2 to 8 atoms): 3 to 8 s each on 4 vCPUs (AMD EPYC).", "CCSD(T) in a triple-zeta basis, and MP2 in a quadruple-zeta one, in the DFT code (16 atoms): 94 s on 16 vCPUs (AMD EPYC).", "search for the saddle point, with the learned potential OrbMol-v2 (24 atoms): 438 s on 4 vCPUs (AMD EPYC).", "PBE0-D3(BJ) saddle search and vibrations, in the DFT code (24 atoms): 90 s on 8 vCPUs (AMD EPYC)."]}